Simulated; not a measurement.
{"formula": "BaAl2Se2S2", "space_group": "Cccm", "property": "spin–orbit splittings at the band edges", "method": {"name": "r²SCAN with spin–orbit coupling", "program": "dft", "known_error": "In our tests on 11 semiconductors with no atom heavier than tellurium, r²SCAN's split-off energies were typically 5% under the measured ones (in Carrier and Wei, arXiv:cond-mat/0403409), while its gaps are usually too narrow, and its spin splittings have had only one test against measurement (Sakano et al., arXiv:1205.3005)."}, "notes": ["The bands, and so the gap, were made self-consistent with spin–orbit coupling, with no atom moved.", "The crystal has an inversion, which with time reversal keeps every level twofold, so no band's spins are split.", "The remaining notes are on the crystal's structure and ground state.", "The gap in r²SCAN+rVV10 is typically 20 to 30% too narrow, by our tests."], "values": {"r²SCAN_gap_without_the_coupling_eV": 3.76, "r²SCAN_gap_with_the_coupling_eV": 3.72, "valence_top_at": "Γ", "conduction_bottom_at": "Γ", "valence_spin_splitting_meV": 0, "valence_spin_splitting_coefficient_α_eV_Å": 0, "conduction_spin_splitting_meV": 0, "conduction_spin_splitting_coefficient_α_eV_Å": 0}, "structure": {"cell": {"a": 6.068, "b": 11.181, "c": 11.15}, "sites": [["Ba", "4a", 0, 0, 0.25], ["Al", "8l", 0.0075, 0.2589, 0], ["Se", "8k", 0.25, 0.25, 0.3374], ["S", "8l", 0.235, 0.0963, 0]], "relaxed_in": "r²SCAN+rVV10", "starting_structure": "a calculated one, made by putting other elements into a structure from the Materials Project or the Crystallography Open Database and relaxing it with the learned potential PET-OMat"}, "ground_state": {"method": "r²SCAN+rVV10", "program": "dft", "energy_above_hull_meV_per_atom": 7, "magnetic_order": "none"}, "notes_on_the_results": {"notes": ["Without the coupling, neither edge is a threefold level that lies clear of the other bands, so no split-off energy is given."]}, "run_times": {"this_property": ["r²SCAN single point, 2 runs (14 atoms): 10 s (24 k-points) and 13 s (108 k-points) on 4 vCPUs (AMD EPYC).", "r²SCAN single point with band energies (14 atoms, 24 k-points, bands at 50 k-points): 10 s on 16 vCPUs (AMD EPYC).", "r²SCAN single point with band energies, 2 runs (14 atoms, 24 k-points): 12 s (bands at 6 k-points) and 17 s (bands at 15 k-points) on 4 vCPUs (AMD EPYC).", "r²SCAN+SOC single point with band energies (14 atoms, 24 k-points, with a search for the band edges over many further k-points): 22 s on 16 vCPUs (AMD EPYC).", "Together these used 12 vCPU-minutes."]}}